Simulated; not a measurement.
{"formula": "ZnInGaTe2Se2", "space_group": "P1", "property": "electric field gradients and quadrupole couplings", "method": {"name": "r²SCAN+rVV10", "program": "dft", "known_error": "In our tests on 74 crystals, 83 quadrupole couplings of various elements lay typically 10% from the measured ones, and within 25% four times in five, though small ones can be far off."}, "notes": ["The gradients are for atoms at rest. Vzz is the tensor's principal value of largest size. A coupling is the size of eQVzz/h, for the isotope's tabulated quadrupole moment Q (Stone, IAEA, INDC(NDS)-0833, 2021). A site's number counts its element's sites in the structure's order.", "Spin–orbit coupling is left out, which can move the gradients at and beside In and Te. In our tests it moved some heavy elements' by next to nothing, and Bi's in Bi₂Se₃ by over half.", "The remaining notes are on the crystal's structure and ground state.", "The gap in r²SCAN+rVV10 is typically 20 to 30% too narrow, by our tests.", "With spin–orbit coupling a gap in r²SCAN+rVV10 is usually too narrow, so it needn't be nearer the real one than the gap without."], "structure": {"cell": {"a": 5.882, "b": 5.954, "c": 7.055, "alpha": 113.91, "beta": 114.61, "gamma": 89.97}, "sites": [["Zn", "1a", 0, 0, 0], ["In", "1a", 0.5017, 0.4669, 0.0059], ["Ga", "1a", 0.7282, 0.2311, 0.5031], ["Te", "1a", 0.1091, 0.6143, 0.7198], ["Te", "1a", 0.9141, 0.8721, 0.2844], ["Se", "1a", 0.364, 0.3589, 0.2714], ["Se", "1a", 0.6174, 0.0844, 0.7354]], "relaxed_in": "r²SCAN+rVV10", "starting_structure": "a calculated one from the Open Quantum Materials Database"}, "values": {"sites": {"Zn": {"Vzz_1e21_V_per_m2": -0.8, "asymmetry": 0.48, "isotope": "67Zn", "quadrupole_coupling_size_MHz": 2.37, "highest_NQR_line_MHz": 0.683}, "In": {"Vzz_1e21_V_per_m2": 0.73, "asymmetry": 0.55, "isotope": "115In", "quadrupole_coupling_size_MHz": 13.7, "highest_NQR_line_MHz": 2.23}, "Ga": {"Vzz_1e21_V_per_m2": 0.78, "asymmetry": 0.51, "Vzz_axis": "at 65° to its shortest bond (to Se)", "isotope": "69Ga", "quadrupole_coupling_size_MHz": 3.23, "highest_NQR_line_MHz": 1.68}, "Te1": {"Vzz_1e21_V_per_m2": -29.5, "asymmetry": 0.41}, "Te2": {"Vzz_1e21_V_per_m2": -29.3, "asymmetry": 0.44}, "Se1": {"Vzz_1e21_V_per_m2": -19.1, "asymmetry": 0.52}, "Se2": {"Vzz_1e21_V_per_m2": -18.7, "asymmetry": 0.52}}}, "ground_state": {"method": "r²SCAN+rVV10", "program": "dft", "energy_above_hull_meV_per_atom": 28, "magnetic_order": "none"}, "notes_on_the_results": {"notes": ["By Löwdin's projections, Ga's p orbital along the axis of Vzz holds 0.62 electrons, and the two across it 0.60 each on average. These counts move charge from anions to cations, so they compare only between sites with like neighbours, and to about 0.03 electron. In our tests an imbalance of under 0.2 electron followed the gradient poorly."]}, "run_times": {"this_property": ["r²SCAN+rVV10 single point with electric field gradients (7 atoms, 240 k-points): 16 s on 16 vCPUs (AMD EPYC).", "r²SCAN+rVV10 single point (7 atoms, 240 k-points): 23 s on 16 vCPUs (AMD EPYC).", "Together these used 10 vCPU-minutes."]}}